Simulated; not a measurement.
{"material": "amorphous SiO₂/largely crystalline HfO₂ with an oxide layer of 50% Nb and 50% Tm", "family": "dipole layers between amorphous silica and largely crystalline hafnia", "design": {"dopant": "Tm", "codopant": "Nb", "share": 50}, "added_cations_1e14_per_cm2": {"Nb": 3.63, "Tm": 3.63}, "method": "Learned potentials made this structure. NEP89 quenched the two films, and PET-MAD relaxed them, and then, with every mass set to 25 u, melted the middle of the stack at 5000 K, held it at 3200 K for 4.5 ps, cooled it to 1400 K in 9 ps and then to 100 K, and relaxed it. r²SCAN in our DFT code at 500 eV (PAW, Γ point, dipole correction) then relaxed it for up to 12 steps, towards 0.12 eV/Å. Atoms tagged 0 stayed where the potentials put them, and those tagged 2 moved as one body. The undoped stacks' and crystalline oxides' values were calculated beforehand in our DFT code, with the same PAW files. A threshold shift is the vacuum step of a blank, which is the same stack with a layer of HfO₂, less this stack's. The learned potential is poor for open 4f shells, so it melted Lu in place of Tm, and only the DFT relaxation tells the two apart. There Tm is trivalent, with its 4f electrons held in the core, so their levels are left out of the gap.", "check_against_measurements": "This method missed its check: for six elements, differences between mean shifts were 0.32 V off, where 0.25 was allowed and predicting no change gives 0.44. That supports a large change's direction, and not its size. The other quantities are unchecked. No measured shift was compared for Nb. No measured shift was compared for Tm.", "limits": "There is no silicon channel, gate metal or fixed charge, and the layer was put at the interface by hand. The potentials have no explicit long-range electrostatics. PET-MAD's energies favour large dipoles more than r²SCAN's do, so it probably exaggerates differences between layers. The slab's free faces can set its gap. The melt's height is fixed by an assumed volume for each oxide, which the added thickness mostly repeats.", "note": "This is one small glass. Its step scatters from glass to glass by 0.6 to 1.2 V, depending on the layer, so only the mean of many is a prediction. A state's shares are as our DFT code divides it among the atoms, and another division would give other shares.", "caution": "Some of these results are doubtful; see the notes after them.", "zero_of_the_shifts": "The blank only adds HfO₂ to HfO₂, which should shift nothing, yet its vacuum step lies 0.26 ± 0.05 V from that of the stack with no layer, for an unknown cause. So the zero of these shifts is unsure by about that much, and those from the blank were mostly more negative than the measured ones. This layer's mean shift is negative from the blank and positive from the stack with no layer, so the calculation doesn't show which way it moves a threshold.", "threshold_shift_of_all_cells_V": {"mean": -0.153, "standard_error": 0.073, "cells": 128, "mean_from_the_stack_with_no_layer": 0.112}, "r2SCAN": {"vacuum_step_hafnia_less_silica_eV": -0.473, "slab_gap_eV": 3.11, "highest_filled_state_shares": {"O": 0.94, "Si": 0.0, "Hf": 0.06, "Tm": 0.0, "Nb": 0.0}, "lowest_empty_state_shares": {"O": 0.33, "Si": 0.01, "Hf": 0.02, "Tm": 0.01, "Nb": 0.63}, "threshold_shift_V": -1.367, "largest_force_left_eV_per_angstrom": 0.137, "dopants": {"Nb": {"effective_coordination_number": 5.06, "oxygen_bond_angstrom": 1.951, "share_of_its_oxygens_on_Si": 0.21, "share_of_its_oxygens_on_Hf": 0.63}, "Tm": {"effective_coordination_number": 4.98, "oxygen_bond_angstrom": 2.197, "share_of_its_oxygens_on_Si": 0.65, "share_of_its_oxygens_on_Hf": 0.2}}, "Si_O_Si_bridges": 40, "oxygens_on_one_Si": 16, "O_O_bonds": 0}, "structure_from_the_learned_potentials": {"cell_angstrom": [10.5, 10.5, 30.0], "elements": "O Si O Si O O Si Si O Si O Si O O O O Si O O O O Si Si O O O Si O O O O O Si O O O O Si O O O O Si O O Si Si Si O O O Si O O Si O O O O O O Si Si O O O O O Si Si Si Si O Hf O O Hf O O O Hf Hf O O O Hf O Hf O Hf O O Hf O O O O Hf O O O O O Hf Hf O O Hf Hf O O Hf Hf O Hf O O Hf O O O O O O O O Hf O Hf O Hf O O O O O O Hf O O O Hf Hf Hf Tm O O Nb O O O O O O Tm O Nb Nb O O O O Tm Nb O O O Tm", "tags": "001110000111110001010111100110010101011101101011111100110110000000000011112222222112121111212222121111112121222222222121111222211122121211112111111111111111111111111111", "positions_angstrom": [[10.264, 2.8, 5.64], [2.263, 7.018, 7.185], [6.784, 4.519, 14.447], [8.277, 4.414, 13.854], [1.277, 5.853, 10.91], [3.798, 2.827, 8.43], [10.419, 5.594, 7.68], [8.931, 3.667, 6.149], [3.517, 6.931, 6.182], [2.516, 3.638, 16.756], [6.108, 2.004, 9.787], [4.55, 2.567, 9.842], [8.958, 6.636, 10.857], [5.964, 9.967, 11.124], [2.628, 7.058, 8.765], [5.298, 7.05, 8.006], [6.586, 6.3, 8.598], [7.974, 1.042, 12.254], [7.691, 7.498, 8.663], [6.736, 0.618, 15.355], [1.378, 5.684, 7.002], [0.935, 1.276, 12.537], [4.148, 9.555, 15.832], [9.05, 2.681, 10.159], [0.91, 0.362, 11.173], [4.754, 1.205, 6.488], [3.985, 2.627, 6.825], [5.289, 9.154, 14.777], [2.239, 2.13, 12.948], [5.816, 10.239, 8.459], [1.142, 0.468, 6.271], [3.802, 6.531, 10.937], [9.658, 3.0, 8.711], [9.174, 3.576, 14.878], [2.437, 2.69, 6.277], [4.16, 3.876, 13.787], [10.167, 6.987, 8.457], [4.966, 5.42, 11.026], [4.394, 3.912, 10.722], [7.059, 7.426, 16.208], [7.506, 3.908, 5.363], [1.786, 8.415, 10.791], [5.54, 0.407, 9.944], [3.308, 9.922, 7.581], [10.348, 2.483, 12.22], [5.055, 7.336, 6.418], [0.796, 9.564, 10.218], [9.088, 7.564, 9.531], [6.221, 5.703, 10.035], [8.193, 3.717, 12.317], [9.726, 8.926, 10.249], [5.285, 5.048, 13.976], [1.452, 8.335, 6.677], [1.031, 9.946, 8.677], [2.346, 6.924, 10.364], [4.005, 1.064, 10.264], [5.306, 8.948, 6.195], [3.741, 4.631, 17.033], [5.613, 5.555, 12.474], [5.923, 6.235, 5.553], [10.247, 4.506, 8.863], [1.723, 9.815, 7.255], [6.281, 4.722, 6.124], [6.855, 5.044, 7.613], [4.933, 3.802, 6.196], [8.547, 2.899, 7.532], [9.44, 5.187, 6.459], [0.447, 2.175, 8.125], [0.943, 2.064, 6.556], [4.836, 10.209, 7.153], [3.506, 2.414, 13.961], [8.757, 2.278, 11.762], [0.506, 1.283, 16.196], [7.692, 9.244, 19.37], [0.66, 6.347, 24.574], [0.655, 8.789, 24.635], [9.41, 2.401, 24.212], [2.406, 6.396, 22.615], [4.156, 6.346, 24.572], [2.407, 1.149, 22.631], [2.406, 7.642, 24.204], [4.268, 4.021, 19.061], [0.949, 4.098, 16.868], [9.406, 9.121, 22.822], [5.934, 8.018, 18.968], [5.909, 2.401, 24.213], [4.1, 10.439, 20.967], [5.97, 1.514, 20.511], [2.51, 0.114, 18.928], [0.563, 9.149, 19.253], [5.904, 6.4, 22.614], [9.971, 2.706, 18.629], [0.659, 4.984, 23.097], [2.407, 3.867, 22.816], [7.658, 8.789, 24.637], [0.658, 3.546, 24.631], [7.615, 0.014, 20.994], [9.407, 7.645, 24.205], [7.671, 2.477, 20.406], [4.194, 7.701, 20.771], [9.407, 0.049, 19.116], [4.107, 2.53, 20.53], [0.592, 5.18, 20.987], [9.307, 6.581, 20.497], [4.157, 10.236, 23.113], [0.83, 2.605, 20.593], [9.41, 6.397, 22.618], [2.413, 6.633, 20.539], [7.658, 10.237, 23.115], [5.909, 3.872, 22.818], [7.659, 1.104, 24.59], [2.408, 2.399, 24.213], [0.657, 10.236, 23.114], [9.411, 3.867, 22.814], [7.661, 4.983, 23.094], [0.661, 1.102, 24.59], [4.155, 8.787, 24.633], [9.397, 1.513, 20.439], [4.159, 1.101, 24.588], [4.782, 6.143, 14.975], [4.232, 5.178, 20.914], [7.924, 2.149, 17.113], [0.764, 10.476, 20.924], [5.908, 9.125, 22.826], [7.661, 3.546, 24.628], [5.908, 1.153, 22.631], [5.907, 7.643, 24.204], [0.412, 0.317, 13.707], [4.188, 9.092, 19.315], [5.548, 2.503, 18.363], [4.157, 4.983, 23.096], [2.406, 9.122, 22.822], [7.656, 5.318, 20.976], [9.408, 1.148, 22.632], [9.769, 5.342, 18.89], [7.656, 6.349, 24.568], [0.373, 8.123, 14.141], [2.451, 1.32, 20.59], [7.647, 7.794, 20.794], [5.878, 0.124, 19.056], [4.157, 3.544, 24.629], [9.774, 2.736, 16.583], [2.286, 0.737, 17.024], [5.989, 6.51, 20.492], [9.237, 7.79, 12.824], [2.354, 5.049, 19.167], [9.137, 5.73, 13.339], [0.604, 4.166, 19.274], [7.296, 9.844, 17.373], [9.35, 8.05, 18.948], [2.403, 8.064, 19.084], [2.805, 2.545, 15.523], [2.578, 2.59, 18.077], [4.131, 8.484, 17.067], [10.041, 4.895, 11.371], [9.195, 9.535, 15.659], [0.462, 9.605, 15.221], [6.408, 1.119, 17.204], [2.642, 9.956, 15.302], [0.998, 9.504, 17.157], [7.666, 8.865, 13.617], [4.574, 1.289, 13.716], [6.198, 0.128, 13.105], [7.29, 9.08, 15.533], [0.605, 7.685, 20.734], [4.392, 0.482, 16.692], [5.636, 5.429, 18.748], [5.199, 6.593, 16.934]]}, "structure_after_r2SCAN": {"cell_angstrom": [10.5, 10.5, 30.0], "elements": "O Si O Si O O Si Si O Si O Si O O O O Si O O O O Si Si O O O Si O O O O O Si O O O O Si O O O O Si O O Si Si Si O O O Si O O Si O O O O O O Si Si O O O O O Si Si Si Si O Hf O O Hf O O O Hf Hf O O O Hf O Hf O Hf O O Hf O O O O Hf O O O O O Hf Hf O O Hf Hf O O Hf Hf O Hf O O Hf O O O O O O O O Hf O Hf O Hf O O O O O O Hf O O O Hf Hf Hf Tm O O Nb O O O O O O Tm O Nb Nb O O O O Tm Nb O O O Tm", "tags": "001110000111110001010111100110010101011101101011111100110110000000000011112222222112121111212222121111112121222222222121111222211122121211112111111111111111111111111111", "positions_angstrom": [[10.264, 2.8, 5.64], [2.263, 7.018, 7.185], [6.987, 4.37, 14.432], [8.524, 4.252, 13.938], [1.349, 5.73, 10.87], [3.798, 2.827, 8.43], [10.419, 5.594, 7.68], [8.931, 3.667, 6.149], [3.517, 6.931, 6.182], [2.999, 3.182, 16.682], [6.13, 2.007, 9.764], [4.567, 2.554, 9.832], [9.073, 6.603, 10.875], [6.04, 9.894, 11.019], [2.628, 7.058, 8.765], [5.298, 7.05, 8.006], [6.586, 6.3, 8.598], [8.211, 0.826, 12.142], [7.691, 7.498, 8.663], [7.18, 0.151, 15.214], [1.378, 5.684, 7.002], [1.151, 1.024, 12.535], [4.59, 9.114, 15.716], [9.235, 2.683, 10.23], [1.034, 0.301, 11.083], [4.754, 1.205, 6.488], [3.985, 2.627, 6.825], [5.678, 8.734, 14.612], [2.49, 1.818, 12.94], [5.816, 10.239, 8.459], [1.142, 0.468, 6.271], [3.848, 6.517, 10.953], [9.658, 3.0, 8.711], [9.406, 3.416, 14.981], [2.437, 2.69, 6.277], [4.445, 3.543, 13.706], [10.167, 6.987, 8.457], [4.997, 5.382, 11.029], [4.384, 3.898, 10.701], [7.399, 6.914, 15.922], [7.506, 3.908, 5.363], [1.718, 8.306, 10.802], [5.569, 0.409, 9.934], [3.308, 9.922, 7.581], [10.546, 2.236, 12.356], [5.055, 7.336, 6.418], [0.796, 9.495, 10.186], [9.09, 7.55, 9.554], [6.234, 5.681, 10.023], [8.416, 3.515, 12.428], [9.721, 8.937, 10.192], [5.459, 4.804, 13.926], [1.452, 8.335, 6.677], [1.031, 9.946, 8.677], [2.379, 6.857, 10.363], [4.041, 1.051, 10.262], [5.306, 8.948, 6.195], [4.282, 4.1, 16.931], [5.705, 5.414, 12.451], [5.923, 6.235, 5.553], [10.247, 4.506, 8.863], [1.723, 9.815, 7.255], [6.281, 4.722, 6.124], [6.855, 5.044, 7.613], [4.933, 3.802, 6.196], [8.547, 2.899, 7.532], [9.44, 5.187, 6.459], [0.447, 2.175, 8.125], [0.943, 2.064, 6.556], [4.836, 10.209, 7.153], [3.824, 2.065, 13.869], [8.992, 2.11, 11.817], [0.905, 0.843, 16.046], [8.237, 8.676, 19.166], [1.205, 5.752, 24.411], [1.2, 8.194, 24.473], [9.954, 1.806, 24.05], [2.951, 5.801, 22.452], [4.7, 5.751, 24.41], [2.952, 0.554, 22.468], [2.951, 7.047, 24.042], [4.81, 3.476, 18.956], [1.441, 3.649, 16.792], [9.951, 8.526, 22.66], [6.449, 7.463, 18.773], [6.454, 1.806, 24.05], [4.646, 9.876, 20.785], [6.518, 0.926, 20.371], [2.996, -0.416, 18.758], [1.091, 8.586, 19.106], [6.448, 5.805, 22.452], [10.49, 2.152, 18.49], [1.204, 4.388, 22.934], [2.952, 3.272, 22.653], [8.202, 8.194, 24.475], [1.202, 2.95, 24.469], [8.137, -0.575, 20.819], [9.952, 7.05, 24.043], [8.21, 1.896, 20.264], [4.731, 7.141, 20.594], [9.941, -0.516, 18.965], [4.648, 1.954, 20.388], [1.132, 4.61, 20.833], [9.835, 6.008, 20.332], [4.702, 9.64, 22.951], [1.363, 2.037, 20.448], [9.954, 5.802, 22.456], [2.943, 6.089, 20.391], [8.203, 9.642, 22.953], [6.453, 3.276, 22.655], [8.203, 0.508, 24.428], [2.952, 1.803, 24.051], [1.202, 9.64, 22.951], [9.956, 3.272, 22.651], [8.205, 4.388, 22.932], [1.205, 0.506, 24.427], [4.7, 8.192, 24.471], [9.935, 0.933, 20.3], [4.703, 0.506, 24.426], [4.87, 5.846, 14.937], [4.776, 4.606, 20.77], [8.434, 1.602, 17.002], [1.303, 9.906, 20.769], [6.453, 8.53, 22.663], [8.206, 2.951, 24.465], [6.452, 0.558, 22.468], [6.451, 7.048, 24.042], [0.724, -0.123, 13.581], [4.709, 8.55, 19.151], [6.069, 1.969, 18.231], [4.702, 4.388, 22.934], [2.951, 8.526, 22.66], [8.196, 4.755, 20.814], [9.953, 0.552, 22.47], [10.289, 4.761, 18.739], [8.2, 5.753, 24.406], [1.218, 7.705, 13.927], [2.985, 0.766, 20.444], [8.179, 7.234, 20.598], [6.45, -0.431, 18.858], [4.701, 2.949, 24.467], [10.224, 2.337, 16.485], [2.702, 0.286, 16.897], [6.532, 5.955, 20.335], [9.711, 7.623, 12.952], [2.893, 4.524, 19.032], [9.379, 5.556, 13.369], [1.145, 3.605, 19.138], [7.897, 9.312, 17.135], [9.892, 7.476, 18.774], [2.93, 7.516, 18.922], [3.225, 2.091, 15.456], [3.032, 2.111, 17.988], [4.62, 8.044, 16.945], [10.083, 4.797, 11.306], [9.665, 8.579, 15.128], [0.995, 9.095, 15.043], [6.9, 0.605, 17.072], [3.082, 9.525, 15.197], [1.397, 9.023, 16.985], [7.915, 8.556, 13.356], [4.888, 0.951, 13.611], [6.515, -0.22, 13.004], [7.681, 8.586, 15.32], [1.135, 7.122, 20.578], [4.844, 0.028, 16.575], [6.181, 4.868, 18.616], [5.634, 6.092, 16.844]]}, "notes_on_the_results": {"known_limit": "Where our DFT code holds a lanthanide's 4f shell in the core, it uses pslibrary's PAW files with an added f projector. That projector was set by agreement with VASP, so a repeat in VASP isn't wholly independent. "}, "run_times": ["melt and quench of 2 cells with the learned potential PET-MAD, 64 runs (168 atoms): 2,195 to 6,364 s each on 4 vCPUs (AMD EPYC, Intel Xeon).", "r²SCAN relaxation in our DFT code, 128 runs (168 atoms): 156 to 834 s each on 16 vCPUs (AMD EPYC, Intel Xeon).", "HSE06 single point in our DFT code, 4 runs (168 atoms): 662 to 961 s each on 16 vCPUs (AMD EPYC)."]}